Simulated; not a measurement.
{"formula": "Mn2Au", "space_group": "I4/mmm", "property": "phonon-limited electrical resistivity", "method": {"name": "Harmonic phonons and their coupling to each spin's electrons by linear response in PBEsol, without spin–orbit coupling, and then the Boltzmann equation with the spins held in the ground state's order, whose result our own script scales to the converged plasma energies", "program": "dft", "known_error": "It leaves out magnons and disorder of the spins, and in our tests it gave 0.24 to 0.79 times the measured resistivities of seven magnets that are ordered at 300 K, and Fe's current a polarisation of 21%, against 77% measured in a film (arXiv:2412.20531)."}, "notes": ["The mesh of phonons stands for a supercell 12 Å wide.", "The resistivity that is given without an axis is the inverse of the conductivity's mean over directions, any mean free path is a mean too, and each plasma energy a root mean square.", "Magnons and disorder of the spins are left out. They add to the resistivity and mix the two spins' currents, the more so the nearer the ordering temperature is, which isn't calculated here. Spin–orbit coupling, which mixes the spins, is left out too, and may matter with Au.", "A magnet's phonons are interpolated plainly, with no correction from the mesh for the Fermi surface, which can put λ a fifth or more off.", "These numbers are for spins that are held in order, which can itself make directions differ. If the real crystal orders only below 300 K, or not at all, then at 300 K its current isn't polarised, and any disordered moments may scatter more than the phonons do.", "It's in PBEsol since the DFT code's linear response in r²SCAN doesn't take magnets.", "The remaining notes are on the crystal's structure and ground state.", "r²SCAN can give a metal moments that are too large, or that the real one lacks, and can choose the wrong order.", "r²SCAN's large moments on Mn made several metals' volumes over 5% too large in our tests."], "caution": "Some of these results are doubtful; see the notes after them.", "structure": {"cell": {"a": 3.324, "c": 8.479}, "sites": [["Mn", "4e", 0, 0, 0.3316], ["Au", "2a", 0, 0, 0]], "relaxed_in": "r²SCAN", "starting_structure": "a measured one from the Crystallography Open Database"}, "values": {"resistivity_300K_microohm_cm": 17, "resistivity_by_axis_300K_microohm_cm": {"a": 13, "c": 68}, "current_weighted_mean_free_path_300K_nm": 10, "size_of_the_currents_spin_polarisation_percent": 0, "carriers_by_spin": {"each": {"plasma_energy_eV": 2.6, "states_at_fermi_level_per_eV_per_atom": 0.19, "electron_phonon_coupling_lambda": 0.19, "transport_electron_phonon_coupling": 0.21}}}, "measured": ["The measured resistivity is about 16 μΩ cm, in the basal plane, at room temperature, by four-point measurement, on a single crystal (Gebre et al., arXiv:2404.15525, 2024).", "A measured resistivity includes scattering by defects, and in a magnet by spins.", "Measured: resistivity 16 μΩ cm (tetragonal I4/mmm, single crystal, in the basal plane, 300 K, four-point resistivity)."], "ground_state": {"method": "r²SCAN", "program": "dft", "energy_above_hull_meV_per_atom": 0, "magnetic_order": "antiferromagnetic"}, "notes_on_the_results": {"notes": ["The values aren't for the structure given, but for the one to which it relaxes again in PBEsol, where its volume is 8.9% smaller. The moments within its atoms' spheres are 18% below the ground state's.", "The two spins conduct alike along every direction, so the current isn't polarised.", "Any mean free path isn't scaled to the converged plasma energies, and its convergence wasn't checked. With an eighth of the points on the mesh for the Fermi surface, the resistivity differs by up to 2%. For any spin that carries much of the current, the full mesh's density of states is within 3% of the converged one. The phonons' own mesh wasn't refined. At q = (0.5, 0, 0.5) in the reciprocal axes of the cell that is given, where a distortion would double the primitive cell, the phonons are merely interpolated, so an instability there could be missed.", "In PBEsol the crystal relaxed again to a volume 9% smaller than the ground state's. So a difference from a value for the structure given may be partly the structure's."]}, "run_times": {"this_property": ["PBEsol single point (3 atoms, 200 k-points, spin-polarised): 6 s on 4 vCPUs (Intel Xeon).", "PBEsol relaxation (3 atoms, 864 k-points, spin-polarised, 7 steps): 14 s on 4 vCPUs (AMD EPYC).", "PBEsol relaxation (3 atoms, 5,400 k-points, spin-polarised, 6 steps): 20 s on 16 vCPUs (AMD EPYC).", "PBEsol DFPT electron–phonon coupling with its ground state and Boltzmann resistivity (3 atoms, 864 k-points, 32-point q-mesh, 16,384-point fine k- and q-mesh, spin-polarised): 12 min on 16 vCPUs (AMD EPYC).", "Together these used 3.4 vCPU-hours."]}}